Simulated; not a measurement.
{"title": "First ligand exchange, on TiN(111), with a full layer of NH in the places of the next N: Ta(NMe₂)₅ binds at N–H and loses NMe₂ as HNMe₂", "sort": "first ligand exchange", "process": "Steps of this sort occur in a precursor's half-cycle of atomic layer deposition. These molecules and this surface are one of many combinations that were calculated for comparison, and need not be a working process.", "equation": "N–H* + Ta(NMe₂)₅ → N–Ta(NMe₂)₄* + HNMe₂", "notation": "A star marks what is bound to the surface. NMe₂ is dimethylamido.", "surface": "TiN(111), with a full layer of NH in the places of the next N", "molecules": ["Ta(NMe₂)₅, pentakis(dimethylamido)tantalum (PDMAT)", "HNMe₂, dimethylamine"], "series": [{"series": "on several surfaces: Ta(NMe₂)₅ binds at X–H and loses NMe₂ as HNMe₂", "what_changes": "the surface", "here": "TiN(111), with a full layer of NH in the places of the next N"}], "method": {"slab": "The slab was cut from the bulk crystal, with 7 atomic layers, of which 4 are Ti. The lowest 3 are held at the bulk's places. A held layer of O covers its back. The cell has r²SCAN+rVV10's own lattice constants. The full, ordered layer is an idealised ending. For this record DFT relaxed all but the 48 held atoms of the slab's 120 (Ti₄₈N₄₈H₁₂O₁₂), in a periodic cell of 10.35 by 10.35 Å at 120° (0.93 nm²) that is 30 Å high.", "dft": "Plane-wave PAW DFT in our DFT code, with a cutoff of 540 eV (around which the plane waves fade out), a 3×3 mesh of k-points shifted from Γ by 0.5 and 0.5 of a step, Gaussian smearing of 0.2 eV and a dipole correction. Each gas is one molecule in a box, at the same cutoff. Structures were converged on r²SCAN+rVV10's own forces, to 0.03 eV/Å unless a doubt says otherwise, by our optimiser, in which a learned potential only chooses the next point. Each energy is then a single point with a search for lower electronic states, magnetic ones included. The values in rev-vdW-DF2 and RPBE are such single points on r²SCAN+rVV10's structures, and not those methods' own minima or saddles. RPBE has no dispersion term, so can put a state that dispersion binds, as it does a large adsorbed molecule, far too high.", "search": "Paths were searched with the potential PET-MAD (PET-MAD-S 1.6, learned from r²SCAN without spin), with D3(BJ) added. From 8 choices of reacting atoms it relaxed 205 poses with the bonds half made, tried to climb from 33 of them to saddles, and drove the bonds from 20 other starts, and found 10 paths, repeats included. The choices were of these sorts: at an NH bonded to three Ti, with that group's own hydrogen; at an NH bonded to three Ti, with the proton of a neighbour, an NH bonded to three Ti; at an NH bonded to three Ti, with that group's own hydrogen, from a start that also touches an NH bonded to three Ti. A second learned potential made 178 further searches for saddles and relaxed 200 poses of the adsorbed gas. The path that is given began as the second potential's proposal. 3 of the lowest paths were then tried in DFT. The record gives one that runs downhill from the gas if there is one, and otherwise the lowest, preferring those without side reactions. Each saddle has a negative curvature in DFT, and was followed down on both sides. A lower path, or another reaction altogether, may exist. Any barrier between the gas and the path's start wasn't searched for in DFT.", "zero_point_terms": "They are harmonic, from the vibrations of 17 atoms at and around the reacting bonds, with all the others held. Each is for r²SCAN+rVV10's own states, and needn't suit a method whose value is between others. None is given for a value whose free molecule isn't wholly among those atoms.", "warnings": "The optimiser's points go through the program's interface for dynamics, which can warn of a trajectory's energy whenever the search jumps to an unrelated structure. A real change of electronic state at a given structure shows against its single point, and is then listed as a doubt."}, "known_errors": ["This sort of step missed our check against measurements. Against 4 measured apparent activation energies, of silanes with silica's OH and of water with Al–CH₃, with zero-point terms added, r²SCAN+rVV10 was off by 0.27 eV on average (31% of their mean size), and too low in 2. On the same structures the error was 0.26 eV (30%) in HSE06-D3(BJ), 0.28 eV (33%) in rev-vdW-DF2, 0.48 eV (56%) in RPBE. Of 5 differences over 0.3 eV between those cases, r²SCAN+rVV10 had the right sign in 3, and was off by 0.45 eV (55%) on average. One reference was measured in supercritical CO₂, and one is our slope through two measured rates. No barrier of a metal precursor, or on a nitride, was checked. As a rough test of energies, one molecule's ligand exchanges in r²SCAN+rVV10 released this share of a whole cycle's measured heat, which includes the film's condensation: 72% for Al₂O₃.", "In 97 random steps of this kind, searched with one potential, a second search with twice the tries found a path more than 0.1 eV lower, or one with no barrier, in 16, where barriers averaged 0.9 eV. Three slower ones hadn't ended, and neither search can find a mechanism that wasn't among its routes.", "On our structures, mostly of non-metals, VASP's single points repeated 133 of r²SCAN+rVV10's barriers to 0.008 eV on average (1% of their mean size), and 159 reaction energies to 0.012 eV (1%). A finer k-mesh moved such values by under 0.01 eV on average (under 1%), and by 0.17 eV at most.", "Energies are electronic ones, extrapolated to no smearing, with no zero-point, thermal or entropy terms and no spin–orbit coupling. They hold for this slab and coverage, and the slab's size wasn't varied for this case."], "doubts": ["Some of these results are doubtful; see the notes after them."], "reacting_bonds": {"site_and_mechanism": "at an NH bonded to three Ti, with that group's own hydrogen, from a start that also touches an NH bonded to three Ti (as the search began, since a pair that it drew together doesn't meet on the path)", "bonds_to_form": ["H102–N123", "Ta121–N101"], "bonds_to_break": ["N101–H102"], "pairs_that_the_search_drew_together": ["Ta121–N95"], "bonds_free_to_break_or_stay": ["Ta121–N123"]}, "outcome": "Two saddles were found on the path.", "values": [{"quantity": "barrier", "definition": "The energy of saddle 2 less that of the path's start. It's the path's largest rise from a minimum to a later saddle.", "eV": {"r²SCAN+rVV10": 1.94, "rev-vdW-DF2": 2.02, "RPBE": 3.64}, "agreement": "The slab's 2 methods with dispersion span 0.08 eV, or 4% of r²SCAN+rVV10's value.", "zero_point_term_to_add_eV": {"r²SCAN+rVV10": 0.03}}, {"quantity": "saddle's energy from the gas", "definition": "The energy of saddle 2 less that of the reactants apart. It's negative where the saddle lies below the gas's level.", "eV": {"r²SCAN+rVV10": 0.99, "rev-vdW-DF2": 1.21, "RPBE": 4.22}, "agreement": "The slab's 2 methods with dispersion agree on the sign, and span 0.22 eV, or 22% of r²SCAN+rVV10's value. RPBE, without dispersion, has the same sign as r²SCAN+rVV10."}, {"quantity": "reverse barrier", "definition": "The energy of saddle 1 less that of intermediate 1. It's the largest such rise on the way back from the path's end.", "eV": {"r²SCAN+rVV10": 0.18, "rev-vdW-DF2": 0.15, "RPBE": 0.5}, "agreement": "The slab's 2 methods with dispersion span 0.03 eV, or 17% of r²SCAN+rVV10's value.", "zero_point_term_to_add_eV": {"r²SCAN+rVV10": -0.17}}, {"quantity": "largest rise", "definition": "Each method's own largest rise from one state to a later one, between the reactants and the products, among the states that it calculated. In r²SCAN+rVV10 it's from the path's start to saddle 2.", "eV": {"r²SCAN+rVV10": 1.94, "rev-vdW-DF2": 2.02, "RPBE": 4.45}, "agreement": "The slab's 2 methods with dispersion span 0.08 eV, or 4% of r²SCAN+rVV10's value.", "zero_point_term_to_add_eV": {"r²SCAN+rVV10": 0.03}}, {"quantity": "adsorption energy", "definition": "The energy of the path's start less that of the reactants apart. It's negative where the gas binds, before it reacts. Only places near the reacting sites were searched.", "eV": {"r²SCAN+rVV10": -0.95, "rev-vdW-DF2": -0.81, "RPBE": 0.57}, "agreement": "The slab's 2 methods with dispersion agree on the sign, and span 0.14 eV, or 15% of r²SCAN+rVV10's value. RPBE, without dispersion, has the opposite sign to r²SCAN+rVV10."}, {"quantity": "reaction energy", "definition": "The energy of the products apart less that of the reactants apart. It's negative where the step releases energy. The surface after was relaxed from this path's end, and may not be in its lowest form.", "eV": {"r²SCAN+rVV10": 0.09, "rev-vdW-DF2": 0.32, "RPBE": 2.28}, "agreement": "The slab's 2 methods with dispersion agree on the sign, and span 0.23 eV. RPBE, without dispersion, has the same sign as r²SCAN+rVV10."}, {"quantity": "reaction energy to the lowest product found", "definition": "The same equation's energy, to the lowest product of a separate search over sites and conformers, which a learned potential proposed and DFT relaxed. No path to that product was calculated. This case's series take this value. Its route or site, before it relaxed: at an NH bonded to three Ti, with the proton of a neighbour, an NH bonded to three Ti. In it N97 is bonded to Ta121, Ti79, Ti82 and Ti83; H98 is bonded to N103; N103 is bonded to H98, Ti84, Ti82 and Ti73; Ta121 is bonded to N97, N159, N150, N132 and N141.", "eV": {"r²SCAN+rVV10": -0.61, "rev-vdW-DF2": -0.42, "RPBE": 1.66}, "agreement": "The slab's 2 methods with dispersion agree on the sign, and span 0.19 eV, or 31% of r²SCAN+rVV10's value. RPBE, without dispersion, has the opposite sign to r²SCAN+rVV10."}, {"quantity": "reaction energy before anything leaves", "definition": "The energy of the path's end less that of the reactants apart.", "eV": {"r²SCAN+rVV10": 0.95, "rev-vdW-DF2": 1.2, "RPBE": 4.45}, "agreement": "The slab's 2 methods with dispersion agree on the sign, and span 0.25 eV, or 26% of r²SCAN+rVV10's value. RPBE, without dispersion, has the same sign as r²SCAN+rVV10."}, {"quantity": "desorption energy of what leaves", "definition": "The energy of the products apart less that of the path's end. It includes the surface's relaxation afterwards, and no barrier to it was searched for.", "eV": {"r²SCAN+rVV10": -0.86, "rev-vdW-DF2": -0.88, "RPBE": -2.18}, "agreement": "The slab's 2 methods with dispersion agree on the sign, and span 0.02 eV, or 2% of r²SCAN+rVV10's value. RPBE, without dispersion, has the same sign as r²SCAN+rVV10."}], "notes": ["Where two minima follow each other on the path, the saddle between them wasn't located. They can differ in conformation or in bonding.", "No rate is given, since the barrier or the vibrations that were calculated don't support one."], "states": {"about": "All of these are r²SCAN+rVV10's, unless a key names another method. An atom's number is its place in the cell, and a bonded neighbour is any atom within about 1.3 times the sum of the covalent radii, which at a saddle can be a mere contact. Energies count from the surface before the step, with any arriving gas far away. An imaginary wavenumber is from DFT's curvature along a direction that the optimiser's model gave, so its size is a lower limit. Stiff vibrations are the harmonic ones above 1300 cm⁻¹, of the atoms around the reacting bonds alone. Atoms' moments are Hirshfeld's. Where a molecule has no bound empty level, its LUMO is a state of its box. The dipole is the whole cell's, and is positive where its positive end is on top.", "in_order": [{"state": "the surface before the step", "is": "a minimum", "lengths_Å": {"N101–H102": 1.01}, "stiff_vibrations_per_cm": [3510, 3510], "bonded_neighbours_Å": {"N95": "H96 1.01, Ti78 2.03, Ti81 2.03, Ti82 2.03", "N101": "H102 1.01, Ti81 2.03, Ti84 2.03, Ti80 2.03", "H102": "N101 1.01"}, "bader_charges_e": {"N95": -1.45, "N101": -1.45, "H102": 0.35}, "work_function_eV": 2.49, "dipole_e_Å": 1.76}, {"state": "the arriving gas", "is": "a molecule of TaC₁₀H₃₀N₅", "lengths_Å": {"Ta121–N123": 2.03}, "bonded_neighbours_Å": {"Ta121": "N150 1.98, N159 2.03, N123 2.03, N132 2.04, N141 2.04", "N123": "C124 1.44, C122 1.45, Ta121 2.03"}, "bader_charges_e": {"Ta121": 2.64, "N123": -1.22}, "homo_lumo_gap_eV": {"r²SCAN+rVV10": 3.62}}, {"state": "the path's start", "is": "a minimum", "energy_eV": -0.95, "lengths_Å": {"H102–N123": 3.07, "Ta121–N101": 4.96, "N101–H102": 1.02, "Ta121–N95": 4.92, "Ta121–N123": 2.04}, "stiff_vibrations_per_cm": [3502, 3506], "bonded_neighbours_Å": {"N95": "H96 1.02, Ti78 2.03, Ti82 2.03, Ti81 2.03", "N101": "H102 1.02, Ti80 2.03, Ti84 2.03, Ti81 2.03", "H102": "N101 1.02", "Ta121": "N150 1.97, N159 2.04, N123 2.04, N141 2.05, N132 2.05", "N123": "C124 1.45, C122 1.45, Ta121 2.04"}, "bader_charges_e": {"N95": -1.45, "N101": -1.45, "H102": 0.36, "Ta121": 2.65, "N123": -1.23, "sum over the atoms from the gas": -0.01}, "work_function_eV": 2.2, "dipole_e_Å": 1.9}, {"state": "saddle 1", "is": "a saddle", "energy_eV": 0.43, "lengths_Å": {"H102–N123": 1.21, "Ta121–N101": 4.33, "N101–H102": 1.46, "Ta121–N95": 4.36, "Ta121–N123": 2.22}, "angles_deg": {"N101–H102–N123": 166, "Ta121–N123–H102": 120, "H102–N101–Ta121": 21, "N123–Ta121–N101": 30}, "imaginary_wavenumber_per_cm": 996, "stiff_vibrations_per_cm": [1424, 1526, 3478], "bonded_neighbours_Å": {"N95": "H96 1.02, Ti81 2.01, Ti78 2.04, Ti82 2.05", "N101": "Ti81 1.97, Ti84 1.98, Ti80 1.98", "H102": "N123 1.21", "Ta121": "N150 1.98, N159 2.01, N132 2.06, N141 2.06, N123 2.22", "N123": "H102 1.21, C124 1.48, C122 1.49, Ta121 2.22"}, "bader_charges_e": {"N95": -1.45, "N101": -1.5, "H102": 0.49, "Ta121": 2.57, "N123": -1.17}, "work_function_eV": 1.54, "dipole_e_Å": 2.24}, {"state": "intermediate 1", "is": "a minimum", "energy_eV": 0.25, "lengths_Å": {"H102–N123": 1.03, "Ta121–N101": 4.72, "N101–H102": 2.16, "Ta121–N95": 4.58, "Ta121–N123": 2.4}, "stiff_vibrations_per_cm": [1454, 3199, 3522], "bonded_neighbours_Å": {"N95": "H96 1.01, Ti81 2.01, Ti78 2.03, Ti82 2.04", "N101": "Ti81 1.92, Ti84 1.92, Ti80 1.93", "H102": "N123 1.03", "Ta121": "N150 1.99, N159 2.02, N132 2.05, N141 2.06, N123 2.40", "N123": "H102 1.03, C122 1.48, C124 1.48, Ta121 2.40"}, "bader_charges_e": {"N95": -1.45, "N101": -1.45, "H102": 0.43, "Ta121": 2.4, "N123": -1.12}, "moments_muB": {"cell": 0.67, "N95": 0.0, "N101": 0.0, "H102": 0.01, "Ta121": 0.5, "N123": 0.02}, "work_function_eV": 2.15, "dipole_e_Å": 1.93}, {"state": "intermediate 2", "is": "a minimum", "energy_eV": 0.25, "lengths_Å": {"H102–N123": 1.03, "Ta121–N101": 4.72, "N101–H102": 2.17, "Ta121–N95": 4.58, "Ta121–N123": 2.41}}, {"state": "saddle 2", "is": "a saddle", "energy_eV": 0.99, "lengths_Å": {"H102–N123": 1.03, "Ta121–N101": 2.79, "N101–H102": 2.25, "Ta121–N95": 3.78, "Ta121–N123": 2.43}, "angles_deg": {"N101–H102–N123": 129, "Ta121–N123–H102": 96, "H102–N101–Ta121": 65, "N123–Ta121–N101": 70}, "imaginary_wavenumber_per_cm": 30, "stiff_vibrations_per_cm": [1482, 3196, 3529], "bonded_neighbours_Å": {"N95": "H96 1.01, Ti81 2.02, Ti78 2.02, Ti82 2.03", "N101": "Ti84 2.01, Ti81 2.02, Ti80 2.08", "H102": "N123 1.03", "Ta121": "N150 2.02, N159 2.04, N141 2.08, N132 2.09, N123 2.43", "N123": "H102 1.03, C124 1.48, C122 1.48, Ta121 2.43"}, "bader_charges_e": {"N95": -1.46, "N101": -1.57, "H102": 0.45, "Ta121": 2.6, "N123": -1.13}, "work_function_eV": 1.98, "dipole_e_Å": 2.02}, {"state": "the path's end", "is": "a minimum", "energy_eV": 0.95, "lengths_Å": {"H102–N123": 1.03, "Ta121–N101": 2.3, "N101–H102": 2.31, "Ta121–N95": 3.65, "Ta121–N123": 2.47}, "stiff_vibrations_per_cm": [1487, 3250, 3471], "bonded_neighbours_Å": {"N95": "H96 1.02, Ti78 2.00, Ti81 2.01, Ti82 2.02", "N101": "Ti84 1.98, Ti81 2.16, Ti80 2.36, Ta121 2.30", "H102": "N123 1.03", "Ta121": "N159 2.06, N150 2.07, N132 2.10, N141 2.11, N101 2.30, N123 2.47", "N123": "H102 1.03, C124 1.47, C122 1.47, Ta121 2.47"}, "bader_charges_e": {"N95": -1.47, "N101": -1.61, "H102": 0.44, "Ta121": 2.66, "N123": -1.11}, "work_function_eV": 2.64, "dipole_e_Å": 1.68}, {"state": "the surface after the step", "is": "a minimum", "lengths_Å": {"Ta121–N101": 1.99, "Ta121–N95": 3.64}, "stiff_vibrations_per_cm": [3485], "bonded_neighbours_Å": {"N95": "H96 1.02, Ti78 2.01, Ti81 2.02, Ti82 2.02", "N101": "Ta121 1.99, Ti84 2.12, Ti81 2.16, Ti80 2.17", "Ta121": "N101 1.99, N150 2.05, N159 2.07, N132 2.07, N141 2.14"}, "bader_charges_e": {"N95": -1.47, "N101": -1.64, "Ta121": 2.64}, "work_function_eV": 2.95, "dipole_e_Å": 1.52}, {"state": "the leaving gas", "is": "a molecule of C₂H₇N", "lengths_Å": {"H102–N123": 1.01}, "stiff_vibrations_per_cm": [1477, 3517], "bonded_neighbours_Å": {"H102": "N123 1.01", "N123": "H102 1.01, C122 1.45, C124 1.45"}, "bader_charges_e": {"H102": 0.34, "N123": -1.03}, "homo_lumo_gap_eV": {"r²SCAN+rVV10": 5.15}}]}, "structures": {"about": "Positions in Å of the reacting groups and the atoms that hold them, with the vacuum along +z. The slab is periodic in its plane, so two bonded atoms may be printed a cell apart. The minima and saddles are r²SCAN+rVV10's.", "the path's start": "Ti78 0.86 4.48 14.30; Ti80 6.04 1.49 14.30; Ti81 3.45 2.99 14.27; Ti82 3.45 5.98 14.29; Ti84 6.04 4.48 14.28; N95 2.59 4.48 15.36; H96 2.63 4.44 16.37; N101 5.17 2.99 15.36; H102 5.14 3.02 16.37; Ta121 3.80 3.73 20.07; C122 6.72 2.72 19.69; N123 5.31 2.53 19.40; C124 5.18 1.34 18.57; H125 7.32 2.83 18.78; H126 6.88 3.60 20.31; H127 7.11 1.84 20.23; H128 4.15 1.20 18.24; H129 5.51 0.44 19.11; H130 5.82 1.43 17.67; C131 4.98 6.47 20.66; N132 5.11 5.29 19.82; C133 6.05 5.56 18.76; H134 5.95 6.74 21.09; H135 4.27 6.29 21.47; H136 4.63 7.34 20.08; H137 6.08 4.74 18.04; H138 7.07 5.71 19.15; H139 5.79 6.48 18.21; C140 1.60 1.91 18.67; N141 2.50 2.18 19.77; C142 2.58 1.00 20.62; H143 1.61 2.72 17.95; H144 0.56 1.77 19.02; H145 1.87 0.98 18.15; H146 1.59 0.75 21.03; H147 3.26 1.17 21.46; H148 2.93 0.12 20.06; C149 2.55 3.91 22.82; N150 3.76 3.73 22.04; C151 4.93 3.56 22.87; H152 1.69 4.05 22.18; H153 2.63 4.79 23.48; H154 2.36 3.04 23.46; H155 4.82 2.69 23.53; H156 5.82 3.41 22.26; H157 5.10 4.44 23.51; C158 0.89 4.74 19.57; N159 2.32 4.93 19.34; C160 2.47 6.11 18.51; H161 0.70 3.87 20.19; H162 0.47 5.62 20.07; H163 0.34 4.62 18.63; H164 1.88 6.03 17.59; H165 2.12 7.02 19.03; H166 3.51 6.26 18.22", "saddle 1": "Ti78 0.85 4.47 14.28; Ti80 6.02 1.53 14.38; Ti81 3.49 3.00 14.38; Ti82 3.44 5.98 14.24; Ti84 6.02 4.46 14.36; N95 2.58 4.50 15.37; H96 2.55 4.63 16.38; N101 5.18 3.01 15.40; H102 5.30 3.17 16.84; Ta121 4.11 4.14 19.44; C122 6.87 3.14 18.35; N123 5.42 3.02 18.04; C124 5.15 1.56 18.09; H125 7.45 2.80 17.49; H126 7.15 4.16 18.59; H127 7.11 2.51 19.22; H128 4.18 1.35 17.64; H129 5.18 1.20 19.12; H130 5.92 1.05 17.51; C131 5.28 6.72 20.36; N132 5.40 5.74 19.29; C133 6.33 6.27 18.31; H134 6.25 6.89 20.84; H135 4.56 6.40 21.12; H136 4.94 7.69 19.96; H137 6.45 5.63 17.44; H138 7.32 6.44 18.76; H139 5.99 7.25 17.94; C140 1.56 2.57 18.53; N141 2.72 2.63 19.40; C142 2.77 1.39 20.16; H143 1.54 3.41 17.83; H144 0.63 2.57 19.11; H145 1.55 1.65 17.93; H146 1.86 1.27 20.76; H147 3.63 1.36 20.82; H148 2.83 0.51 19.49; C149 3.64 3.51 22.39; N150 4.59 3.74 21.32; C151 5.93 3.90 21.85; H152 2.63 3.36 21.99; H153 3.62 4.36 23.08; H154 3.91 2.61 22.97; H155 6.26 2.97 22.34; H156 6.64 4.15 21.07; H157 5.96 4.69 22.61; C158 1.28 5.25 19.96; N159 2.57 5.43 19.32; C160 2.56 6.70 18.62; H161 1.24 4.32 20.51; H162 1.09 6.08 20.65; H163 0.46 5.25 19.22; H164 1.75 6.72 17.88; H165 2.38 7.53 19.32; H166 3.50 6.88 18.10", "saddle 2": "Ti78 0.85 4.48 14.26; Ti80 6.01 1.53 14.41; Ti81 3.50 3.00 14.36; Ti82 3.43 5.98 14.27; Ti84 6.01 4.43 14.42; N95 2.56 4.49 15.34; H96 2.50 4.43 16.35; N101 5.13 3.02 15.56; H102 6.82 2.43 16.90; Ta121 4.63 3.33 18.28; C122 8.09 3.01 18.39; N123 6.84 2.37 17.94; C124 6.96 0.93 18.26; H125 8.92 2.68 17.75; H126 8.01 4.09 18.36; H127 8.31 2.70 19.41; H128 6.31 0.35 17.62; H129 6.70 0.77 19.31; H130 7.99 0.58 18.11; C131 5.24 5.85 19.91; N132 5.62 5.12 18.71; C133 6.64 5.92 18.06; H134 6.11 6.00 20.56; H135 4.47 5.33 20.48; H136 4.87 6.86 19.66; H137 6.93 5.52 17.09; H138 7.53 6.03 18.70; H139 6.27 6.94 17.89; C140 1.83 1.76 18.16; N141 3.29 1.74 18.25; C142 3.66 0.37 18.56; H143 1.48 2.71 17.78; H144 1.38 1.56 19.15; H145 1.47 0.97 17.49; H146 3.01 -0.06 19.33; H147 4.68 0.29 18.91; H148 3.55 -0.27 17.67; C149 4.15 1.95 21.07; N150 4.99 2.75 20.19; C151 6.17 3.12 20.95; H152 3.23 1.66 20.60; H153 3.91 2.53 21.97; H154 4.68 1.04 21.40; H155 6.78 2.24 21.18; H156 6.78 3.84 20.40; H157 5.88 3.57 21.91; C158 2.02 4.25 19.71; N159 2.98 4.47 18.64; C160 2.77 5.83 18.17; H161 2.13 3.27 20.15; H162 2.16 5.00 20.50; H163 0.98 4.35 19.35; H164 1.82 5.92 17.62; H165 2.73 6.54 19.01; H166 3.56 6.14 17.48", "the path's end": "Ti78 0.84 4.49 14.27; Ti80 6.04 1.47 14.35; Ti81 3.46 3.00 14.34; Ti82 3.43 5.98 14.26; Ti84 5.96 4.38 14.52; N95 2.54 4.50 15.33; H96 2.52 4.37 16.33; N101 5.09 3.11 15.76; H102 6.99 2.42 16.86; Ta121 4.68 3.28 18.02; C122 8.21 3.03 18.35; N123 6.98 2.37 17.89; C124 7.09 0.94 18.24; H125 9.05 2.70 17.73; H126 8.13 4.11 18.31; H127 8.42 2.74 19.38; H128 6.48 0.35 17.56; H129 6.78 0.79 19.27; H130 8.13 0.59 18.14; C131 5.20 5.75 19.79; N132 5.61 5.08 18.57; C133 6.66 5.92 18.01; H134 6.06 5.88 20.46; H135 4.44 5.18 20.33; H136 4.82 6.76 19.58; H137 6.99 5.58 17.04; H138 7.52 6.00 18.70; H139 6.29 6.96 17.89; C140 1.88 1.64 18.12; N141 3.33 1.66 18.10; C142 3.75 0.30 18.43; H143 1.47 2.58 17.75; H144 1.49 1.45 19.14; H145 1.50 0.83 17.48; H146 3.18 -0.10 19.28; H147 4.80 0.26 18.71; H148 3.57 -0.37 17.59; C149 4.23 1.89 20.87; N150 5.04 2.70 19.98; C151 6.21 3.08 20.74; H152 3.28 1.60 20.43; H153 4.02 2.44 21.80; H154 4.76 0.97 21.18; H155 6.85 2.21 20.98; H156 6.81 3.82 20.22; H157 5.92 3.51 21.71; C158 2.10 4.15 19.56; N159 3.00 4.40 18.44; C160 2.77 5.78 18.05; H161 2.25 3.17 19.99; H162 2.28 4.89 20.35; H163 1.05 4.24 19.27; H164 1.81 5.89 17.54; H165 2.75 6.44 18.93; H166 3.54 6.13 17.37"}, "notes_on_the_results": {"doubts": ["The products apart lie below the path's end, so the surface or the molecule has rearranged, and the desorption energy is no plain binding energy.", "A lower electronic state turned up at intermediate 1 and intermediate 2, and was relaxed there. The path itself was followed in a higher one.", "In saddle 2 the molecule comes within 2.9 Å of its periodic image, so the values are those of a crowded layer."]}, "run_times": ["search for the step's paths with the learned potential PET-MAD and D3(BJ) (166 atoms): 11,822 s on 16 vCPUs (AMD EPYC).", "first guesses at the step's saddles with the learned potential PET-MAD and D3(BJ) (166 atoms): 780 s on 16 vCPUs (Intel Xeon).", "searches for saddles and their ends with a learned potential, and not DFT, 3 runs (166 atoms): 31 to 156 s each on one shared H100.", "turning groups about their bonds, with no energies: 5 s on 4 vCPUs (AMD EPYC).", "relaxations with a learned potential, and not DFT, 2 runs (156 to 166 atoms): 41 to 44 s each on one shared H100.", "checks of the proposed structures with the learned potential PET-MAD and D3(BJ), 2 runs (166 atoms): 265 to 634 s each on 8 vCPUs (Intel Xeon).", "r²SCAN+rVV10 relaxation in our DFT code, with the learned potential PET-MAD choosing the steps, 9 runs (120 to 166 atoms): 175 to 831 s each on 16 vCPUs (AMD EPYC, Intel Xeon).", "r²SCAN+rVV10 single point in our DFT code, with a search for lower electronic states, 15 runs (120 to 166 atoms): 834 to 4,109 s each on 16 vCPUs (AMD EPYC, AMD EPYC 9755, Intel Xeon, Intel Xeon 6975P-C).", "r²SCAN+rVV10 relaxation of a molecule in our DFT code, with the learned potential PET-MAD choosing the steps (46 atoms): 52 s on 16 vCPUs (AMD EPYC).", "r²SCAN+rVV10 single point of a molecule in our DFT code, with a search for lower electronic states (46 atoms): 48 s on 16 vCPUs (AMD EPYC).", "r²SCAN+rVV10 search for saddles and their ends in our DFT code, with the learned potential PET-MAD choosing the steps (166 atoms): 11,378 s on 16 vCPUs (Intel Xeon).", "r²SCAN+rVV10 relaxation in our DFT code, with the learned potential PET-MAD choosing the steps, 2 runs (166 atoms): 740 to 940 s each on 32 vCPUs (AMD EPYC).", "r²SCAN+rVV10 single point in our DFT code, with a search for lower electronic states, 2 runs (166 atoms): 462 to 775 s each on 32 vCPUs (AMD EPYC, Intel Xeon).", "search for the lowest product with the learned potential PET-MAD and D3(BJ) (166 atoms): 1,142 s on 16 vCPUs (AMD EPYC).", "r²SCAN+rVV10 relaxation of a molecule in our DFT code, with the learned potential PET-MAD choosing the steps, 2 runs (10 atoms): 17 to 24 s each on 8 vCPUs (AMD EPYC, Intel Xeon).", "r²SCAN+rVV10 single point of a molecule in our DFT code, with a search for lower electronic states, 2 runs (10 atoms): 19 to 29 s each on 8 vCPUs (AMD EPYC, AMD EPYC 9755).", "rev-vdW-DF2 single point in our DFT code, with a search for lower electronic states, 2 runs (120 to 156 atoms): 381 to 876 s each on 16 vCPUs (AMD EPYC, Intel Xeon).", "RPBE single point in our DFT code, with a search for lower electronic states, 2 runs (120 to 156 atoms): 327 to 455 s each on 16 vCPUs (AMD EPYC).", "rev-vdW-DF2 single point of a molecule in our DFT code, with a search for lower electronic states (46 atoms): 31 s on 16 vCPUs (AMD EPYC).", "RPBE single point of a molecule in our DFT code, with a search for lower electronic states (46 atoms): 21 s on 16 vCPUs (AMD EPYC).", "rev-vdW-DF2 single point of a molecule in our DFT code, with a search for lower electronic states (10 atoms): 17 s on 8 vCPUs (AMD EPYC).", "RPBE single point of a molecule in our DFT code, with a search for lower electronic states (10 atoms): 12 s on 8 vCPUs (AMD EPYC).", "rev-vdW-DF2 single points on 5 structures in our DFT code, with a search for lower electronic states (166 atoms): 3,426 s on 16 vCPUs (AMD EPYC 9755).", "RPBE single points on 5 structures in our DFT code, with a search for lower electronic states (166 atoms): 2,335 s on 16 vCPUs (AMD EPYC).", "r²SCAN+rVV10 force constants by finite differences in our DFT code, 7 runs (46 to 166 atoms): 795 to 12,485 s each on 16 vCPUs (AMD EPYC, Intel Xeon).", "r²SCAN+rVV10 force constants by finite differences in our DFT code (10 atoms): 70 s on 8 vCPUs (AMD EPYC).", "rev-vdW-DF2 single point in our DFT code, with a search for lower electronic states (166 atoms): 356 s on 32 vCPUs (Intel Xeon).", "RPBE single point in our DFT code, with a search for lower electronic states (166 atoms): 263 s on 32 vCPUs (AMD EPYC).", "r²SCAN+rVV10 force constants by finite differences in our DFT code (166 atoms): 13,721 s on 32 vCPUs (Intel Xeon)."]}